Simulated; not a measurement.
{"formula": "SrPdSn2", "space_group": "R-3m", "property": "plasma frequency and Fermi velocity", "method": {"name": "r²SCAN", "program": "The DFT code and BoltzTraP2 26.3.1", "known_error": "In our tests on 28 metals, its plasma frequencies missed the measured ones by 13% in the median and were mostly too high, most of all in the magnets Fe and FeSn, at 1.7 and 2.6 times the measured."}, "notes": ["BoltzTraP2 interpolated the bands from 264 irreducible k-points. The sums over the Fermi surface are at 300 K, without spin–orbit coupling. The plasma frequency is Drude's, unscreened. All electrons are taken to have one mean free path λ, which isn't calculated. Correlations that make electrons heavier are left out."], "structure": {"cell": {"a": 4.524, "c": 18.022}, "sites": [["Sr", "3a", 0, 0, 0], ["Pd", "3b", 0, 0, 0.5], ["Sn", "6c", 0, 0, 0.2152]], "relaxed_in": "r²SCAN", "starting_structure": "a calculated one from the Alexandria database"}, "values": {"plasma_frequency_eV": 4.5, "rms_fermi_velocity_1e5_m_per_s": 8.32, "resistivity_times_mean_free_path_1e-16_ohm_m2": 20.5, "lowest_plasma_frequency_eV": 3.45, "highest_plasma_frequency_eV": 4.95, "resistivity_times_mean_free_path_along_best_axis_1e-16_ohm_m2": 17.3, "resistivity_times_mean_free_path_along_worst_axis_1e-16_ohm_m2": 32.8}, "ground_state": {"method": "r²SCAN", "program": "dft", "energy_above_hull_meV_per_atom": 22, "magnetic_order": "none"}, "notes_on_the_results": {"notes": ["The plasma frequency is 4.95 eV in the ab plane and 3.45 along c, with a root mean square of 4.50. On their own k-mesh, these sums have 0.30 states per eV and atom at the Fermi level.", "The resistivity times λ is 17.3 × 10⁻¹⁶ Ω m² in the ab plane and 32.8 along c, with a harmonic mean of 20.5.", "The remaining notes are on the crystal's structure and ground state.", "The crystal lies 22 meV per atom above another structure of this formula, one built by analogy with a form of SrNiSn₂, in space group Cmcm."]}, "run_times": {"this_property": ["r²SCAN single point with band energies, 3 runs (4 atoms, 500 k-points): from 9 s (bands at 80 k-points) to 27 s (bands at 320 k-points) on 4 vCPUs, summing to 50 s.", "BoltzTraP2, band interpolation and Boltzmann transport, 2 runs (4 atoms, 4 bands): 12 s (264 irreducible k-points) and 13 s (80 irreducible k-points) on 4 vCPUs (AMD EPYC).", "Together these used 5.0 vCPU-minutes."]}}